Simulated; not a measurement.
{"formula": "SiO2", "space_group": "C2/c", "property": "point defect", "of": {"defect": "As on Si's site", "site": ["Si", "8f", 0.216, 0.4081, 0.4588]}, "method": {"name": "DD-RSH-CAM supercell at one k-point, with the atoms held where r²SCAN left them after a search in PBEsol, and corrected for its size", "program": "VASP 6.6.1, with our DFT code for the band gap and the permittivities, and pydefect 0.10.1 for the correction", "known_error": "Seventeen donors' levels were 0.19 eV from measured ones on average, but the six deeper than 0.1 eV were 0.4 off and the worst 1.7."}, "notes": ["Charges from +1 to −1 were calculated, in a supercell of 96 atoms whose images lie 11.3 Å apart. There, at one mean-value k-point, away from Γ, VASP relaxed twelve defect structures with PBEsol, and then, with r²SCAN, the best at each charge that the defect held. A relaxation stops, often at its first step in the second functional, once it is predicted to gain under 4 meV more in the first or 8 meV in the second, and that gain is counted. One that runs out of steps may have up to 50 meV left. The size correction (after Kumagai and Oba) uses a static permittivity of 5.0 to 5.2 by axis. Of two sites it is on the one that is lowest at a charge of +1, by 0.15 eV in PBEsol. Its other charges were started only there, and on another site its levels may differ.", "Only the nearest neighbours are listed, so longer bonds may be left out.", "In our tests on nine oxides of Zn, Cd or main-group metals, DD-RSH-CAM's gap was always wider than the measured one, by 0.7 eV on average. So this gap may be too wide, and levels may lie nearer one edge or both than is given.", "The remaining notes are on the crystal's structure and ground state.", "The measured crystal that matches it was made under high pressure, and may be only metastable at normal pressure.", "A real form can lie above another if it is made at high pressure or temperature. DFT can also misrank two forms, as r²SCAN puts rutile above anatase, and hcp Co above bcc.", "The gap in r²SCAN is typically 20 to 30% too narrow, by our tests."], "caution": "Some of these results are doubtful; see the notes after them.", "values": {"host_band_gap_eV": 10.51, "stable_charges": [1, -1], "transition_levels": [{"charges": "+1/-1", "above_valence_band_eV": 6.58, "below_conduction_band_eV": 3.93}]}, "structure": {"cell": {"a": 7.148, "b": 12.396, "c": 7.134, "beta": 119.56}, "sites": [["Si", "8f", 0.1822, 0.1415, 0.0725], ["Si", "8f", 0.216, 0.4081, 0.4588], ["O", "4c", 0.25, 0.25, 0], ["O", "4e", 0, 0.3659, 0.25], ["O", "8f", 0.0759, 0.1261, 0.5606], ["O", "8f", 0.209, 0.4617, 0.977], ["O", "8f", 0.2343, 0.3536, 0.6721]], "relaxed_in": "r²SCAN", "starting_structure": "a measured one from the Crystallography Open Database"}, "ground_state": {"method": "r²SCAN", "program": "our DFT code", "energy_above_hull_meV_per_atom": 14, "magnetic_order": "none"}, "notes_on_the_results": {"notes": ["VASP then ran DD-RSH-CAM on three of the defect's structures and on the perfect cell, with the atoms held. Those are the states that were stable in r²SCAN or might become so, and the hybrid hasn't tested any other charge. The valence-band top is the perfect cell's highest level, moved by r²SCAN's step from its k-point to the true top, and the gap of 10.5 eV is DD-RSH-CAM's by our DFT code. DD-RSH-CAM's share of exact exchange falls from 100% at short range to 39% at long range, which is the inverse of the crystal's electronic permittivity, and is half way between at 0.3 Å.", "As the Fermi level rises through the gap, the defect's charge goes from +1 to −1. (+1/−1) lies 6.58 eV above the valence-band top and 3.93 eV below the conduction-band bottom. It takes more than one electron at once (negative U), and there the charge 0 lies 0.16 eV higher.", "Counting from the valence-band top, the study from r²SCAN's energies, in HSE06's gap of 7.7 eV, has (+1/0) at 4.27 eV; (0/−1) at 4.27 eV. That puts (+1/0) 3.44 eV and (0/−1) 3.44 eV below HSE06's conduction-band bottom.", "At a charge of +1, it has 4 O at 1.68 Å, where Si had 4 O at 1.62 Å. At a charge of −1, it has 4 O at 1.79 to 2.06 Å, where Si had 4 O at 1.62 Å, and lies 0.4 Å off the site, and 2 O atoms have moved 0.7 to 0.9 Å off their sites.", "At a charge of −1, DD-RSH-CAM leaves a force of 0.9 eV/Å, net of any in the perfect cell, on an atom, so that state might gain up to some tenths of an eV by relaxing.", "At a charge of +1 at least one starting structure didn't settle, or rearranged the whole cell, and is left out.", "The remaining notes are on the crystal's structure and ground state.", "The crystal lies 14 meV per atom above another structure of this formula, a measured one (COD 9005017) in space group P3_221."]}, "run_times": {"this_property": ["Our DFT code, r²SCAN DFPT permittivity and Born charges with their ground state (24 atoms, 40 k-points, further k-points of its own for the field's response): 45 s on 4 vCPUs (Intel Xeon Platinum 8259CL).", "Our DFT code, RPA@r²SCAN dielectric matrix at one q-point with its ground state (24 atoms, 3 k-points, 1,147 empty bands, 150 eV screening cutoff): 15 s on 16 vCPUs (AMD EPYC).", "Our DFT code, DD-RSH-CAM single point (24 atoms, 3×3×3 k-mesh): 59 s on 16 vCPUs (AMD EPYC).", "Our DFT code, DD-RSH-CAM's screened stand-in single point with band energies (24 atoms, 3×3×3 k-mesh, bands at 1 k-point): 90 s on 16 vCPUs (Intel Xeon).", "Our DFT code, r²SCAN single point (24 atoms, 40 k-points): 9 s on 4 vCPUs (Intel Xeon Platinum 8488C).", "Our DFT code, HSE06 single point with band energies (24 atoms, 3×3×3 k-mesh, bands at 1 k-point): 50 s on 16 vCPUs (Intel Xeon).", "Our DFT code, r²SCAN single point with band energies (24 atoms, 4×4×4 k-mesh, bands at 4 k-points): 15 s on 4 vCPUs (Intel Xeon 6975P-C).", "Our DFT code, r²SCAN DFPT Γ-point phonons, permittivity and Born charges with their ground state (24 atoms, 40 k-points, further k-points of its own for the field's response): 2.4 min on 4 vCPUs (Intel Xeon 6975P-C).", "pydefect, finite-size charge corrections, 12 runs: 2 to 3 s each on 4 vCPUs (Intel Xeon), summing to 26 s.", "Its runs, timed or not, include those on the perfect crystal, and the semilocal search for the defect's structures."]}}